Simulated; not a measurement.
{"formula": "SrEuO(BO3)", "space_group": "Pnma", "property": "relaxed structure and formation energy", "method": {"name": "r²SCAN", "program": "dft", "known_error": "On oxides and halides in our tests, it missed measured formation enthalpies by 0.07 eV per atom and volumes by 1% on average. Its competing phases and elements may have used any of our builds. Put on one zero, their energies agreed within 0.13 meV per atom in nine of ten, but about one magnetic run in fifty ended in another state."}, "notes": ["A learned potential took the relaxation's first steps, and DFT finished it. No distortion of lower symmetry was looked for, except any that an order of spins or orbitals brings, so the crystal may be unstable against one.", "The hull is built from a list of measured and predicted phases of these elements, in the same method. Most of those were relaxed by a learned potential and then loosely by DFT, which in a few left the potential's cell as it was.", "A label such as O1 counts that element's sites, in the structure's order.", "Our list of phases has no other structure of this formula, so none was compared.", "r²SCAN puts Eu's filled 4f levels too high, which narrows the gap of a compound of divalent Eu or closes it, and its volume can be 5% too small. It also binds trivalent Eu too weakly, by about 0.6 eV for each Eu atom beyond its usual error, in our test against measurement.", "Beside the open 4f shell of trivalent Ce, Eu or Yb, the gap in r²SCAN usually opens at the 4f levels, and was 4 to 8 times too narrow in our tests on five oxides.", "r²SCAN can choose the wrong magnetic order, or give one to a crystal that really has none."], "caution": "Some of these results are doubtful; see the notes after them.", "structure": {"cell": {"a": 10.982, "b": 3.727, "c": 9.74}, "sites": [["Sr", "4c", 0.0812, 0.25, 0.1618], ["Eu", "4c", 0.1154, 0.25, 0.5803], ["B", "4c", 0.2028, 0.25, 0.8663], ["O", "4c", 0.0764, 0.25, 0.8563], ["O", "4c", 0.2565, 0.25, 0.9945], ["O", "4c", 0.273, 0.25, 0.748], ["O", "4c", 0.5001, 0.25, 0.1112]], "relaxed_in": "r²SCAN", "before_relaxation": {"source": "a guess, made by putting other elements into another crystal's structure, and relaxing or resizing it with learned potentials", "space_group": "Pnma", "cell": {"a": 10.905, "b": 3.731, "c": 9.834}, "sites": [["Sr", "4c", 0.0803, 0.25, 0.1637], ["Eu", "4c", 0.117, 0.25, 0.5781], ["B", "4c", 0.2027, 0.25, 0.8635], ["O", "4c", 0.0757, 0.25, 0.8517], ["O", "4c", 0.2556, 0.25, 0.9914], ["O", "4c", 0.2744, 0.25, 0.7467], ["O", "4c", 0.4993, 0.25, 0.1094]]}}, "values": {"formation_energy_eV_per_atom": -3.092, "energy_above_hull_meV_per_atom": 0, "cohesive_energy_eV_per_atom": 6.17, "band_gap_eV": 0.53, "gap_is_direct": true, "least_direct_gap_eV": 0.53, "density_g_per_cm3": 5.24, "volume_Å3_per_atom": 14.24, "magnetic_order": "ferromagnetic", "kind_of_order_is_decided_in_this_method": false, "net_moment_μB_per_formula_unit": 6.0, "dimensions_of_bonding": 3, "is_polar": false, "nearest_neighbours_Å": {"B–O": 1.38, "Eu–O": 2.25, "Sr–O": 2.38}, "neighbours": {"Sr": "7 O (6 at 2.38 to 2.60 and 1 at 2.98 Å)", "Eu": "7 O at 2.25 to 2.72 Å", "B": "3 O (1 at 1.38 and 2 at 1.39 Å)", "O1": "1 B at 1.39 Å, 3 Sr (2 at 2.55 and 1 at 2.98 Å) and 1 Eu at 2.72 Å", "O2": "1 B at 1.38 Å, 2 Eu at 2.48 Å and 1 Sr at 2.52 Å", "O3": "1 B at 1.39 Å, 1 Eu at 2.38 Å and 2 Sr at 2.60 Å", "O4": "3 Eu (1 at 2.25 and 2 at 2.27 Å) and 1 Sr at 2.38 Å"}, "shortest_distances_of_other_pairs_Å": {"Eu–B": 2.95, "Sr–B": 3.17, "Eu–Eu": 3.51, "Sr–Sr": 3.73, "Sr–Eu": 3.8}, "lowest_mixture_of_other_formulas": [{"formula": "Sr3(BO3)2", "space_group": "R-3c", "share_of_atoms": 0.524, "formation_energy_eV_per_atom": -3.097, "structure_is_from": "the Materials Project"}, {"formula": "Eu2O3", "space_group": "Ia-3", "share_of_atoms": 0.238, "formation_energy_eV_per_atom": -3.137}, {"formula": "EuBO3", "space_group": "Cmcm", "share_of_atoms": 0.238, "formation_energy_eV_per_atom": -3.023, "structure_is_by_analogy": true}], "energy_above_that_mixture_meV_per_atom": -3}, "notes_on_the_results": {"notes": ["Through its 7 O, Sr shares edges with 4 Sr, 4 Eu and 1 B, and corners with 2 Eu and 4 B. Through its 7 O, Eu shares edges with 4 Sr, 4 Eu and 1 B, and corners with 2 Sr and 2 B. Through its 3 O, B shares edges with 1 Sr and 1 Eu, and corners with 4 Sr and 2 Eu.", "The formation energy is relative to fcc Sr (ferromagnetic in r²SCAN, unlike the real metal; the moments lower that metal by about 8 meV per Sr atom), distorted bcc Eu (antiferromagnetic in r²SCAN), α-rhombohedral B and O₂ molecules.", "The relaxed crystal is itself among the listed phases, one built by analogy with a form of CaYBO₄.", "Its Eu has a moment of about 6 μB, which marks it as trivalent, or nearly so. The real trivalent ion has no moment in its ground state, since its orbital moment, which is left out here, cancels its spin. r²SCAN also puts its one empty majority-spin 4f level at or just above the Fermi level, which closes any real gap or makes it far too narrow.", "The magnetic order is undecided, since the lowest states are too close to rank with confidence.", "The band gap is direct, at Γ. Both edges of the gap belong to the majority spin."]}, "run_times": {"relaxation_and_ground_state": ["The learned potential PET-OMat, first guess at the structure, which DFT may not use (28 atoms): 15 s on 4 vCPUs (Intel Xeon).", "r²SCAN single point, 4 runs (28 atoms, spin-polarised): from 57 s (32 k-points, light settings) to 77 s (24 k-points) on 4 vCPUs (Intel Xeon), summing to 4.2 min.", "r²SCAN single point, 13 runs (spin-polarised): from 16 s (28 atoms, 32 k-points, light settings) to 70 s (56 atoms, 48 k-points) on 16 vCPUs, summing to 7.7 min.", "r²SCAN relaxation (28 atoms, 60 k-points, spin-polarised, 6 steps): 36 s on 16 vCPUs (Intel Xeon).", "r²SCAN single point with band energies, 2 runs (28 atoms, 96 k-points, spin-polarised): 59 s (bands at 15 k-points) and 66 s (bands at 82 k-points) on 16 vCPUs (Intel Xeon).", "Together these used 3.1 vCPU-hours."]}}